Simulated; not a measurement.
{"pair": "Zn–As", "atomic_numbers": [30, 33], "series": ["Short-range repulsion between Zn and another atom", "Short-range repulsion between As and another atom"], "about": "The energy of two neutral atoms as they're pushed together, over that of the separate atoms in the same method. It sets how an ion scatters and slows in plasma etching, sputtering and implantation. Each value is that of the lowest electronic state found with the nuclei at rest. A real collision can be too fast to stay in that state, and can eject electrons, and in a solid the neighbours change the last few eV.", "method": "All-electron calculations in PySCF, spin-unrestricted, with scalar relativity (spin-free X2C), Gaussian nuclei, density fitting and no spin–orbit coupling. The basis is Dyall's uncontracted all-electron triple-zeta one, to which we added even-tempered diffuse functions, and d and f functions in its gaps. It has no counterpoise correction. Of the functionals, r²SCAN is the main one, and only ωB97M-V has a term for dispersion.", "search": "At each distance r²SCAN searched the spins and the numbers of filled σ, π, δ and φ orbitals, in the like double-zeta basis, with real orbitals and the symmetry C2v. It moved one electron at a time, tried the neighbouring distances' configurations and orbitals, and tried opposite spins on the two atoms. The other methods ranked up to twelve of its configurations within 2 eV of its lowest, in that basis. Its own lowest few and each of theirs were then run in the triple-zeta basis, where each method gives its lowest. They all start from r²SCAN's orbitals, so they can miss a state that it puts higher or lacks, as where Hartree–Fock would part the two spins further, or slide into another of the same symmetry. No solution's stability was tested, so one may be a saddle point, and too high. For each free atom, up to eight within 2 eV were run in every method. A d-block atom was also run from every high-spin filling of its s and d orbitals, and of their hybrids. Under about 100 eV, Hartree–Fock then made a like search of its own for the pair, and gives the lower of its two results. MP2 and CCSD(T) weren't run on that search's states.", "correlated_methods": "CCSD(T) is unrestricted MP2 in the triple-zeta basis, plus the difference between CCSD(T) and MP2 in the double-zeta one, without its highest empty orbitals. For the pair it's the lowest over the configurations that are lowest in r²SCAN, ωB97M-V or MP2. A run with an amplitude over 0.6 has broken down, and isn't counted, for the pair or for an atom. CCSD(T) also needs the same Hartree–Fock determinant in both bases. So under 100 eV it isn't given where a jump in the difference between their MP2 correlation energies suggests otherwise, as at about 0.2% of points. MP2 and CCSD(T) correlate the outer 27 of the 63 electrons, and are given only at distances where a gap still lies between those and the rest. In MP2 tests of four heavy pairs that freeze shallow shells, that raised the repulsion by up to 4% at 20 to 110 eV, and by up to 16% at a few eV.", "formulas": "ZBL, Kr–C and Molière aren't calculations of this pair. They're the general screened Coulomb formulas that simulators of sputtering and implantation use, with the last two on Firsov's screening length, as in SDTrimSP's manual (Mutzke et al., report IPP 2019-02).", "numerical_checks": "A sample of 89 pairs was searched again, about twice as widely. Atoms with open d shells are the hardest to search, and there is one such atom in 39 of those pairs, and two in 14. Of the sample's 1845 distances, the second search was over 0.05 eV lower at 5 (at worst by 0.08 eV, for Mg–La at 2.2 Å, or 4% of its energy of 2.11 eV), and the first at 4 (at worst by 0.12 eV, for Br–Zr at 2 Å, or 7.1% of its energy of -1.67 eV). At 24 test geometries of 12 pairs, a much finer grid, exact integrals on the same density, and dropping fewer nearly dependent functions each moved r²SCAN's repulsion by at most 0.004 eV, and at most 0.7%.", "lab_check": "This sort of pair hasn't been checked against measurements, which we have only for pairs of noble gases. Pairs of noble gases missed our check against 26 curves of 14 pairs, which were fitted to the scattering of fast beams between 1954 and 1974, and mostly come from one review (Leonas, Sov. Phys. Usp. 15, 266 (1973)). At the middles of those curves, from 0.4 to 78 eV, r²SCAN's closest approach is off by a mean 5.4% (the mark was 5%, the signed mean is +3.7% and the worst 13%), CCSD(T)'s by 5.4% and the ZBL formula's by 9.7%. In its changes between pairs, of a mean 0.61 Å, r²SCAN is off by 21% (the mark was a third), with the right sign in 219 of the 222 over 0.1 Å.", "free_atoms_in_r²SCAN": {"Zn": {"spin": 0, "highest_filled_level_eV": -6.22}, "As": {"spin": 3, "highest_filled_level_eV": -6.31}}, "energies_eV": [{"distance_Å": 0.25, "r²SCAN": 10094.7, "LDA": 10073.9, "PBE0": 10089.4, "ωB97M-V": 10094.6, "Hartree–Fock": 10097.9, "MP2": 10101.9, "CCSD(T)": 10100.9, "ZBL": 10327.7, "Kr–C": 10209.8, "Molière": 10212.4}, {"distance_Å": 0.3, "r²SCAN": 6662.7, "LDA": 6646.6, "PBE0": 6659.8, "ωB97M-V": 6663.9, "Hartree–Fock": 6669.3, "ZBL": 6694.8, "Kr–C": 6667.9, "Molière": 6905.1}, {"distance_Å": 0.35, "r²SCAN": 4401.8, "LDA": 4389.7, "PBE0": 4398.5, "ωB97M-V": 4402.1, "Hartree–Fock": 4401.7, "ZBL": 4529.9, "Kr–C": 4534.8, "Molière": 4886.2}, {"distance_Å": 0.4, "r²SCAN": 3005.6, "LDA": 2996.6, "PBE0": 3003.4, "ωB97M-V": 3006.3, "Hartree–Fock": 3004.6, "ZBL": 3169.6, "Kr–C": 3180.9, "Molière": 3570.2}, {"distance_Å": 0.45, "r²SCAN": 2139.0, "LDA": 2132.2, "PBE0": 2137.9, "ωB97M-V": 2140.9, "Hartree–Fock": 2139.0, "ZBL": 2278.4, "Kr–C": 2287.2, "Molière": 2669.6}, {"distance_Å": 0.5, "r²SCAN": 1564.8, "LDA": 1557.7, "PBE0": 1564.9, "ωB97M-V": 1567.0, "Hartree–Fock": 1572.1, "ZBL": 1674.2, "Kr–C": 1678.8, "Molière": 2030.6}, {"distance_Å": 0.6, "r²SCAN": 866.7, "LDA": 861.5, "PBE0": 866.4, "ωB97M-V": 868.1, "Hartree–Fock": 869.6, "MP2": 869.3, "CCSD(T)": 869.1, "ZBL": 952.1, "Kr–C": 950.6, "Molière": 1218.1}, {"distance_Å": 0.7, "r²SCAN": 506.3, "LDA": 502.9, "PBE0": 506.5, "ωB97M-V": 507.5, "Hartree–Fock": 508.4, "MP2": 508.3, "CCSD(T)": 508.1, "ZBL": 570.5, "Kr–C": 566.8, "Molière": 755.1}, {"distance_Å": 0.8, "r²SCAN": 295.5, "LDA": 292.6, "PBE0": 296.2, "ωB97M-V": 296.8, "Hartree–Fock": 299.1, "MP2": 296.6, "CCSD(T)": 297.0, "ZBL": 355.4, "Kr–C": 351.4, "Molière": 478.8}, {"distance_Å": 0.9, "r²SCAN": 170.8, "LDA": 168.7, "PBE0": 171.4, "ωB97M-V": 171.9, "Hartree–Fock": 172.8, "MP2": 170.6, "CCSD(T)": 170.9, "ZBL": 228.1, "Kr–C": 224.4, "Molière": 308.6}, {"distance_Å": 1.0, "r²SCAN": 102.1, "LDA": 100.5, "PBE0": 102.7, "ωB97M-V": 103.1, "Hartree–Fock": 103.9, "MP2": 101.9, "CCSD(T)": 102.2, "ZBL": 150.1, "Kr–C": 146.5, "Molière": 201.5}, {"distance_Å": 1.1, "r²SCAN": 63.24, "LDA": 61.75, "PBE0": 63.89, "ωB97M-V": 64.14, "Hartree–Fock": 65.21, "MP2": 63.18, "CCSD(T)": 63.5, "ZBL": 100.8, "Kr–C": 97.33, "Molière": 132.9}, {"distance_Å": 1.2, "r²SCAN": 39.81, "LDA": 38.46, "PBE0": 40.43, "ωB97M-V": 40.67, "Hartree–Fock": 42.43, "MP2": 39.84, "CCSD(T)": 40.24, "ZBL": 68.99, "Kr–C": 65.53, "Molière": 88.35}, {"distance_Å": 1.3, "r²SCAN": 25.31, "LDA": 24.06, "PBE0": 25.89, "ωB97M-V": 26.09, "Hartree–Fock": 28.07, "MP2": 25.41, "CCSD(T)": 25.82, "ZBL": 48.01, "Kr–C": 44.58, "Molière": 59.16}, {"distance_Å": 1.4, "r²SCAN": 16.05, "LDA": 14.9, "PBE0": 16.58, "ωB97M-V": 16.76, "Hartree–Fock": 18.85, "MP2": 16.21, "CCSD(T)": 16.61, "ZBL": 33.93, "Kr–C": 30.58, "Molière": 39.85}, {"distance_Å": 1.5, "r²SCAN": 10.04, "LDA": 8.975, "PBE0": 10.52, "ωB97M-V": 10.67, "Hartree–Fock": 12.77, "MP2": 10.26, "CCSD(T)": 10.62, "ZBL": 24.31, "Kr–C": 21.12, "Molière": 26.98}, {"distance_Å": 1.6, "r²SCAN": 6.117, "LDA": 5.137, "PBE0": 6.535, "ωB97M-V": 6.681, "Hartree–Fock": 8.705, "MP2": 6.385, "CCSD(T)": 6.693, "ZBL": 17.65, "Kr–C": 14.67, "Molière": 18.35}, {"distance_Å": 1.8, "r²SCAN": 1.936, "LDA": 1.112, "PBE0": 2.246, "ωB97M-V": 2.387, "Hartree–Fock": 4.156, "MP2": 2.372, "CCSD(T)": 2.481, "ZBL": 9.628, "Kr–C": 7.174, "Molière": 8.585}, {"distance_Å": 2.0, "r²SCAN": 0.345, "LDA": -0.362, "PBE0": 0.563, "ωB97M-V": 0.707, "Hartree–Fock": 1.735, "MP2": 0.963, "CCSD(T)": 0.837, "ZBL": 5.463, "Kr–C": 3.557, "Molière": 4.066}, {"distance_Å": 2.2, "r²SCAN": -0.213, "LDA": -0.695, "PBE0": -0.014, "ωB97M-V": 0.129, "Hartree–Fock": 0.646, "MP2": 0.23, "CCSD(T)": 0.275, "ZBL": 3.199, "Kr–C": 1.783, "Molière": 1.945}, {"distance_Å": 2.4, "r²SCAN": -0.47, "LDA": -0.716, "PBE0": -0.32, "ωB97M-V": -0.17, "Hartree–Fock": 0.244, "MP2": -0.015, "CCSD(T)": -0.029, "ZBL": 1.92, "Kr–C": 0.901, "Molière": 0.939}], "closest_approach": {"about": "The turning point of a head-on collision with that energy in the centre-of-mass frame, by interpolating each method's energies.", "values": [{"energy_eV": 1, "distance_Å": {"r²SCAN": 1.892, "LDA": 1.81, "PBE0": 1.924, "ωB97M-V": 1.946, "Hartree–Fock": 2.112, "MP2": 1.993, "CCSD(T)": 1.967, "ZBL": 2.667, "Kr–C": 2.369, "Molière": 2.383}, "formulas'_errors_in_%_of_r²SCAN's_distance": {"ZBL": 41.0, "Kr–C": 25.2, "Molière": 25.9}, "of_the_methods_but_Hartree–Fock": {"spread_in_%_of_r²SCAN's_distance": 9.7, "against_ZBL": "all stop the atoms closer together"}}, {"energy_eV": 3, "distance_Å": {"r²SCAN": 1.728, "LDA": 1.682, "PBE0": 1.748, "ωB97M-V": 1.757, "Hartree–Fock": 1.878, "MP2": 1.751, "CCSD(T)": 1.763, "ZBL": 2.225, "Kr–C": 2.049, "Molière": 2.082}, "formulas'_errors_in_%_of_r²SCAN's_distance": {"ZBL": 28.7, "Kr–C": 18.6, "Molière": 20.5}, "of_the_methods_but_Hartree–Fock": {"spread_in_%_of_r²SCAN's_distance": 4.7, "against_ZBL": "all stop the atoms closer together"}}, {"energy_eV": 10, "distance_Å": {"r²SCAN": 1.501, "LDA": 1.479, "PBE0": 1.511, "ωB97M-V": 1.514, "Hartree–Fock": 1.564, "MP2": 1.505, "CCSD(T)": 1.513, "ZBL": 1.787, "Kr–C": 1.707, "Molière": 1.76}, "formulas'_errors_in_%_of_r²SCAN's_distance": {"ZBL": 19.1, "Kr–C": 13.7, "Molière": 17.2}, "of_the_methods_but_Hartree–Fock": {"spread_in_%_of_r²SCAN's_distance": 2.3, "against_ZBL": "all stop the atoms closer together"}}, {"energy_eV": 30, "distance_Å": {"r²SCAN": 1.262, "LDA": 1.253, "PBE0": 1.267, "ωB97M-V": 1.268, "Hartree–Fock": 1.284, "MP2": 1.263, "CCSD(T)": 1.266, "ZBL": 1.436, "Kr–C": 1.405, "Molière": 1.473}, "formulas'_errors_in_%_of_r²SCAN's_distance": {"ZBL": 13.8, "Kr–C": 11.3, "Molière": 16.7}, "of_the_methods_but_Hartree–Fock": {"spread_in_%_of_r²SCAN's_distance": 1.2, "against_ZBL": "all stop the atoms closer together"}}, {"energy_eV": 100, "distance_Å": {"r²SCAN": 1.004, "LDA": 1.001, "PBE0": 1.006, "ωB97M-V": 1.006, "Hartree–Fock": 1.008, "MP2": 1.004, "CCSD(T)": 1.004, "ZBL": 1.102, "Kr–C": 1.093, "Molière": 1.169}, "formulas'_errors_in_%_of_r²SCAN's_distance": {"ZBL": 9.7, "Kr–C": 8.9, "Molière": 16.4}, "of_the_methods_but_Hartree–Fock": {"spread_in_%_of_r²SCAN's_distance": 0.5, "against_ZBL": "all stop the atoms closer together"}}, {"energy_eV": 300, "distance_Å": {"r²SCAN": 0.797, "LDA": 0.795, "PBE0": 0.798, "ωB97M-V": 0.798, "Hartree–Fock": 0.799, "MP2": 0.798, "CCSD(T)": 0.798, "ZBL": 0.837, "Kr–C": 0.835, "Molière": 0.907}, "formulas'_errors_in_%_of_r²SCAN's_distance": {"ZBL": 5.1, "Kr–C": 4.7, "Molière": 13.7}, "of_the_methods_but_Hartree–Fock": {"spread_in_%_of_r²SCAN's_distance": 0.3, "against_ZBL": "all stop the atoms closer together"}}, {"energy_eV": 1000, "distance_Å": {"r²SCAN": 0.575, "LDA": 0.574, "PBE0": 0.575, "ωB97M-V": 0.575, "Hartree–Fock": 0.575, "ZBL": 0.591, "Kr–C": 0.591, "Molière": 0.641}, "formulas'_errors_in_%_of_r²SCAN's_distance": {"ZBL": 2.8, "Kr–C": 2.8, "Molière": 11.4}, "of_the_methods_but_Hartree–Fock": {"spread_in_%_of_r²SCAN's_distance": 0.2, "against_ZBL": "all stop the atoms closer together"}}, {"energy_eV": 3000, "distance_Å": {"r²SCAN": 0.4003, "LDA": 0.3998, "PBE0": 0.4002, "ωB97M-V": 0.4003, "Hartree–Fock": 0.4002, "ZBL": 0.4081, "Kr–C": 0.4086, "Molière": 0.4295}, "formulas'_errors_in_%_of_r²SCAN's_distance": {"ZBL": 2.0, "Kr–C": 2.1, "Molière": 7.3}, "of_the_methods_but_Hartree–Fock": {"spread_in_%_of_r²SCAN's_distance": 0.1, "against_ZBL": "all stop the atoms closer together"}}]}, "momentum_transfer_cross_section": {"about": "The classical scattering integral of 1 − cos θ over the impact area, at that energy in the centre-of-mass frame, by our own quadrature. A calculated curve counts only where it's positive, so the pair's attraction is left out. The nuclear stopping is the energy that the moving atom loses to one at rest, integrated over the impact area, and so is that area times half its loss in a head-on collision. It's for the elements' mean masses, and leaves out electronic stopping.", "values": [{"energy_eV": 100, "area_Å²": {"r²SCAN": 3.66, "LDA": 3.63, "PBE0": 3.67, "ωB97M-V": 3.67, "Hartree–Fock": 3.69, "MP2": 3.65, "CCSD(T)": 3.66, "ZBL": 4.48, "Kr–C": 4.39, "Molière": 4.95}, "formulas'_errors_in_%_of_r²SCAN's_area": {"ZBL": 22.6, "Kr–C": 20.1, "Molière": 35.4}, "nuclear_stopping": {"Zn on As": {"energy_in_the_laboratory_eV": 187, "eV_Å²": {"r²SCAN": 341.0, "ZBL": 418.0}}, "As on Zn": {"energy_in_the_laboratory_eV": 215, "eV_Å²": {"r²SCAN": 391.0, "ZBL": 479.0}}}}, {"energy_eV": 300, "area_Å²": {"r²SCAN": 2.33, "LDA": 2.32, "PBE0": 2.33, "ωB97M-V": 2.34, "Hartree–Fock": 2.33, "MP2": 2.33, "CCSD(T)": 2.33, "ZBL": 2.66, "Kr–C": 2.64, "Molière": 3.09}, "formulas'_errors_in_%_of_r²SCAN's_area": {"ZBL": 14.2, "Kr–C": 13.4, "Molière": 32.5}, "nuclear_stopping": {"Zn on As": {"energy_in_the_laboratory_eV": 562, "eV_Å²": {"r²SCAN": 652.0, "ZBL": 744.0}}, "As on Zn": {"energy_in_the_laboratory_eV": 644, "eV_Å²": {"r²SCAN": 747.0, "ZBL": 853.0}}}}, {"energy_eV": 1000, "area_Å²": {"r²SCAN": 1.3, "LDA": 1.29, "PBE0": 1.3, "ωB97M-V": 1.3, "Hartree–Fock": 1.3, "ZBL": 1.38, "Kr–C": 1.38, "Molière": 1.64}, "formulas'_errors_in_%_of_r²SCAN's_area": {"ZBL": 6.5, "Kr–C": 6.3, "Molière": 26.0}, "nuclear_stopping": {"Zn on As": {"energy_in_the_laboratory_eV": 1873, "eV_Å²": {"r²SCAN": 1210.0, "ZBL": 1290.0}}, "As on Zn": {"energy_in_the_laboratory_eV": 2146, "eV_Å²": {"r²SCAN": 1390.0, "ZBL": 1480.0}}}}, {"energy_eV": 3000, "area_Å²": {"r²SCAN": 0.662, "LDA": 0.66, "PBE0": 0.662, "ωB97M-V": 0.662, "Hartree–Fock": 0.662, "ZBL": 0.69, "Kr–C": 0.692, "Molière": 0.793}, "formulas'_errors_in_%_of_r²SCAN's_area": {"ZBL": 4.2, "Kr–C": 4.5, "Molière": 19.8}, "nuclear_stopping": {"Zn on As": {"energy_in_the_laboratory_eV": 5618, "eV_Å²": {"r²SCAN": 1850.0, "ZBL": 1930.0}}, "As on Zn": {"energy_in_the_laboratory_eV": 6438, "eV_Å²": {"r²SCAN": 2120.0, "ZBL": 2210.0}}}}]}, "electronic_states": {"about": "In r²SCAN. The screening is the energy as a share of the bare nuclei's repulsion. The spin is the excess of electrons with one spin over those with the other, or 2S. Where S² is well over S(S + 1), the determinant mixes several spin states, and its spin needn't be the true ground state's. Other methods' spins are given where their lowest configuration's differs. A dipole is positive if the second atom's end is. The next configuration's energy is over the lowest's, and is given only where one that was run lies within 1 eV. It has to differ in its numbers of σ, π, δ or φ electrons, or of doubly filled orbitals.", "values": [{"distance_Å": 0.25, "screening": 0.177, "electrons": "26 σ, 25 π, 12 δ", "spin": 1, "S²": 0.75, "highest_filled_level_eV": -1.35, "dipole_D": 3.34, "next_configuration_eV": 0.37, "starts_tried": 6}, {"distance_Å": 0.3, "screening": 0.14, "electrons": "26 σ, 25 π, 12 δ", "spin": 1, "S²": 0.75, "highest_filled_level_eV": -1.48, "dipole_D": 2.66, "starts_tried": 7}, {"distance_Å": 0.35, "screening": 0.108, "electrons": "28 σ, 24 π, 11 δ", "spin": 1, "S²": 0.75, "highest_filled_level_eV": -5.18, "dipole_D": 0.42, "next_configuration_eV": 0.89, "starts_tried": 9}, {"distance_Å": 0.4, "screening": 0.0843, "electrons": "28 σ, 24 π, 11 δ", "spin": 1, "S²": 0.75, "highest_filled_level_eV": -4.12, "dipole_D": 0.56, "starts_tried": 18}, {"distance_Å": 0.45, "screening": 0.0675, "electrons": "27 σ, 26 π, 10 δ", "spin": 5, "S²": 8.75, "highest_filled_level_eV": -4.25, "dipole_D": 2.03, "starts_tried": 22}, {"distance_Å": 0.5, "screening": 0.0549, "electrons": "27 σ, 28 π, 8 δ", "spin": 1, "S²": 0.76, "highest_filled_level_eV": -2.94, "dipole_D": 2.05, "next_configuration_eV": 0.92, "starts_tried": 15}, {"distance_Å": 0.6, "screening": 0.0365, "electrons": "27 σ, 28 π, 8 δ", "spin": 1, "S²": 0.75, "highest_filled_level_eV": -2.1, "dipole_D": 0.13, "starts_tried": 9}, {"distance_Å": 0.7, "screening": 0.0249, "electrons": "27 σ, 28 π, 8 δ", "spin": 1, "S²": 0.75, "highest_filled_level_eV": -2.07, "dipole_D": 0.38, "starts_tried": 8}, {"distance_Å": 0.8, "screening": 0.0166, "electrons": "27 σ, 28 π, 8 δ", "spin": 1, "S²": 0.76, "highest_filled_level_eV": -6.48, "dipole_D": 0.35, "starts_tried": 6}, {"distance_Å": 0.9, "screening": 0.0108, "electrons": "27 σ, 28 π, 8 δ", "spin": 1, "S²": 0.76, "highest_filled_level_eV": -6.97, "dipole_D": -0.08, "starts_tried": 6}, {"distance_Å": 1.0, "screening": 0.00717, "electrons": "27 σ, 28 π, 8 δ", "spin": 1, "S²": 0.76, "highest_filled_level_eV": -6.55, "dipole_D": -0.4, "next_configuration_eV": 0.53, "starts_tried": 6}, {"distance_Å": 1.1, "screening": 0.00488, "electrons": "28 σ, 27 π, 8 δ", "spin": 1, "S²": 0.76, "highest_filled_level_eV": -6.47, "dipole_D": -0.15, "next_configuration_eV": 0.09, "starts_tried": 6}, {"distance_Å": 1.2, "screening": 0.00335, "electrons": "28 σ, 27 π, 8 δ", "spin": 1, "S²": 0.75, "highest_filled_level_eV": -6.15, "dipole_D": -0.64, "next_configuration_eV": 0.6, "starts_tried": 6}, {"distance_Å": 1.3, "screening": 0.00231, "electrons": "28 σ, 27 π, 8 δ", "spin": 1, "S²": 0.75, "highest_filled_level_eV": -5.89, "dipole_D": -1.07, "starts_tried": 8}, {"distance_Å": 1.4, "screening": 0.00158, "electrons": "28 σ, 27 π, 8 δ", "spin": 1, "S²": 0.75, "highest_filled_level_eV": -5.68, "dipole_D": -1.46, "starts_tried": 9}, {"distance_Å": 1.5, "screening": 0.00106, "electrons": "28 σ, 27 π, 8 δ", "spin": 1, "S²": 0.76, "highest_filled_level_eV": -5.48, "dipole_D": -1.8, "starts_tried": 10}, {"distance_Å": 1.6, "screening": 0.000687, "electrons": "28 σ, 27 π, 8 δ", "spin": 1, "S²": 0.76, "highest_filled_level_eV": -5.31, "dipole_D": -2.11, "starts_tried": 10}, {"distance_Å": 1.8, "screening": 0.000244, "electrons": "28 σ, 27 π, 8 δ", "spin": 1, "S²": 0.76, "highest_filled_level_eV": -5.0, "dipole_D": -2.61, "next_configuration_eV": 0.83, "starts_tried": 11}, {"distance_Å": 2.0, "screening": 4.84e-05, "electrons": "28 σ, 27 π, 8 δ", "spin": 1, "S²": 0.76, "highest_filled_level_eV": -4.75, "dipole_D": -2.96, "spin_in_other_methods": {"Hartree–Fock": 3}, "next_configuration_eV": 0.29, "starts_tried": 13}, {"distance_Å": 2.2, "screening": -3.28e-05, "electrons": "29 σ, 26 π, 8 δ", "spin": 3, "S²": 3.76, "highest_filled_level_eV": -4.62, "dipole_D": -0.08, "spin_in_other_methods": {"LDA": 1}, "next_configuration_eV": 0.15, "starts_tried": 16}, {"distance_Å": 2.4, "screening": -7.91e-05, "electrons": "29 σ, 26 π, 8 δ", "spin": 3, "S²": 3.76, "highest_filled_level_eV": -4.79, "dipole_D": -0.34, "next_configuration_eV": 0.51, "starts_tried": 14}]}, "convergence_with_the_basis": [{"distance_Å": 0.4, "r²SCAN_eV": {"double_zeta": 3053.9, "triple_zeta": 3005.6, "quadruple_zeta": 3001.3}, "triple_over_quadruple_in_%": 0.1}, {"distance_Å": 0.8, "r²SCAN_eV": {"double_zeta": 297.3, "triple_zeta": 295.5, "quadruple_zeta": 295.2}, "triple_over_quadruple_in_%": 0.1}, {"distance_Å": 1.3, "r²SCAN_eV": {"double_zeta": 25.53, "triple_zeta": 25.31, "quadruple_zeta": 25.25}, "triple_over_quadruple_in_%": 0.2}, {"distance_Å": 1.8, "r²SCAN_eV": {"double_zeta": 1.989, "triple_zeta": 1.936, "quadruple_zeta": 1.914}, "triple_over_quadruple_in_%": 1.1}], "against_VASP": {"about": "How close VASP's PAW files can come. These are other runs than those above: r²SCAN without spin and with Fermi smearing of 0.3 eV, for the pair and its atoms, so that both codes treat spin and occupations alike. The values are free energies. VASP had its PBE-made files, a cubic box of 11 Å and the stated cutoff. Its error is against PySCF with all electrons, and includes those of its frozen cores, its overlapping spheres, its cutoff and its box, and that of PySCF's basis. The box's reached 3.5% in tests with Cs, at 3 eV. VASP's error is given as a percentage only where the all-electron repulsion is over 3 eV. A null is a run that didn't converge or finish, as VASP's may not where its spheres overlap far.", "values": [{"distance_Å": 0.9, "all_electrons_eV": 169.8, "VASP_eV": {"Zn and As at 400 eV": 91.44, "Zn and As_d at 400 eV": 207.5, "Zn_sv_GW and As_sv_GW at 900 eV": 195.2}, "error_in_%": {"Zn and As at 400 eV": -46.2, "Zn and As_d at 400 eV": 22.2, "Zn_sv_GW and As_sv_GW at 900 eV": 15.0}}, {"distance_Å": 1.0, "all_electrons_eV": 100.9, "VASP_eV": {"Zn and As at 400 eV": 60.39, "Zn and As_d at 400 eV": 118.5, "Zn_sv_GW and As_sv_GW at 900 eV": 104.1}, "error_in_%": {"Zn and As at 400 eV": -40.2, "Zn and As_d at 400 eV": 17.4, "Zn_sv_GW and As_sv_GW at 900 eV": 3.1}}, {"distance_Å": 1.1, "all_electrons_eV": 61.78, "VASP_eV": {"Zn and As at 400 eV": 41.73, "Zn and As_d at 400 eV": 68.33, "Zn_sv_GW and As_sv_GW at 900 eV": 59.95}, "error_in_%": {"Zn and As at 400 eV": -32.4, "Zn and As_d at 400 eV": 10.6, "Zn_sv_GW and As_sv_GW at 900 eV": -3.0}}, {"distance_Å": 1.2, "all_electrons_eV": 38.45, "VASP_eV": {"Zn and As at 400 eV": 29.5, "Zn and As_d at 400 eV": 40.28, "Zn_sv_GW and As_sv_GW at 900 eV": 37.0}, "error_in_%": {"Zn and As at 400 eV": -23.3, "Zn and As_d at 400 eV": 4.8, "Zn_sv_GW and As_sv_GW at 900 eV": -3.8}}, {"distance_Å": 1.3, "all_electrons_eV": 23.97, "VASP_eV": {"Zn and As at 400 eV": 20.6, "Zn and As_d at 400 eV": 24.29, "Zn_sv_GW and As_sv_GW at 900 eV": 23.43}, "error_in_%": {"Zn and As at 400 eV": -14.0, "Zn and As_d at 400 eV": 1.4, "Zn_sv_GW and As_sv_GW at 900 eV": -2.2}}, {"distance_Å": 1.4, "all_electrons_eV": 14.72, "VASP_eV": {"Zn and As at 400 eV": 13.8, "Zn and As_d at 400 eV": 14.79, "Zn_sv_GW and As_sv_GW at 900 eV": 14.63}, "error_in_%": {"Zn and As at 400 eV": -6.3, "Zn and As_d at 400 eV": 0.5, "Zn_sv_GW and As_sv_GW at 900 eV": -0.7}}, {"distance_Å": 1.5, "all_electrons_eV": 8.722, "VASP_eV": {"Zn and As at 400 eV": 8.648, "Zn and As_d at 400 eV": 8.865, "Zn_sv_GW and As_sv_GW at 900 eV": 8.742}, "error_in_%": {"Zn and As at 400 eV": -0.9, "Zn and As_d at 400 eV": 1.6, "Zn_sv_GW and As_sv_GW at 900 eV": 0.2}}, {"distance_Å": 1.6, "all_electrons_eV": 4.805, "VASP_eV": {"Zn and As at 400 eV": 4.9, "Zn and As_d at 400 eV": 4.983, "Zn_sv_GW and As_sv_GW at 900 eV": 4.83}, "error_in_%": {"Zn and As at 400 eV": 2.0, "Zn and As_d at 400 eV": 3.7, "Zn_sv_GW and As_sv_GW at 900 eV": 0.5}}, {"distance_Å": 1.8, "all_electrons_eV": 0.638, "VASP_eV": {"Zn and As at 400 eV": 0.666, "Zn and As_d at 400 eV": 0.698, "Zn_sv_GW and As_sv_GW at 900 eV": 0.641}}, {"distance_Å": 2.0, "all_electrons_eV": -0.958, "VASP_eV": {"Zn and As at 400 eV": -0.954, "Zn and As_d at 400 eV": -0.952, "Zn_sv_GW and As_sv_GW at 900 eV": -0.954}}, {"distance_Å": 2.2, "all_electrons_eV": -1.411, "VASP_eV": {"Zn and As at 400 eV": -1.411, "Zn and As_d at 400 eV": -1.412, "Zn_sv_GW and As_sv_GW at 900 eV": -1.409}}]}, "run_times": ["a free atom's levels in PySCF, in r²SCAN and then Hartree–Fock, to choose its frozen core, 2 runs (1 atoms): 3 s each on 16 vCPUs (AMD EPYC, Intel Xeon).", "all-electron runs of a free atom in PySCF: a search of its configurations in r²SCAN, and then LDA, PBE0, ωB97M-V, Hartree–Fock, MP2 and CCSD(T), 2 runs (1 atoms): 11 to 27 s each on 16 vCPUs (AMD EPYC, Intel Xeon).", "all-electron runs of the pair at each distance in PySCF: a search of its configurations in r²SCAN, and then LDA, PBE0, ωB97M-V, Hartree–Fock, MP2 and CCSD(T) (2 atoms): 2,332 s on 32 vCPUs (AMD EPYC).", "a search of the pair's configurations, in all-electron Hartree–Fock in PySCF (2 atoms): 846 s on 16 vCPUs (Intel Xeon).", "all-electron r²SCAN single points without spin in PySCF, of the pair and its atoms (2 atoms): 103 s on 16 vCPUs (AMD EPYC)."]}